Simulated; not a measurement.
{"formula": "C7H7N3", "space_group": "Pca2_1", "property": "relaxed structure and formation energy", "method": {"name": "r²SCAN+rVV10", "program": "dft", "known_error": "On molecular and organic crystals with hydrogen in our tests, none with a Hubbard U, it put 14 formation energies 0.1 eV per atom below their measured enthalpies, and made volumes 5% too small, on average. Its competing phases and elements may have used any of our builds. Put on one zero, their energies agreed within 0.13 meV per atom in nine of ten, but about one magnetic run in fifty ended in another state."}, "notes": ["A learned potential took the relaxation's first steps, and DFT finished it. No distortion of lower symmetry was looked for, except any that an order of spins or orbitals brings, so the crystal may be unstable against one.", "The hull is built from a list of measured and predicted phases of these elements, in the same method. Most of those were relaxed by a learned potential and then loosely by DFT, which in a few left the potential's cell as it was.", "The formation energy leaves out zero-point energy, which matters with so much hydrogen, and in our tests those of compounds rich in N–H bonds lay 0.06 to 0.19 eV per atom below their measured enthalpies.", "The cohesive energy is relative to free atoms, and not to free molecules.", "An organic compound can lie far above the hull and still keep, since its bonds change only over high barriers.", "The groups are judged by their atoms' distances, and leave out bonds to metals.", "A label such as C1 counts that element's sites, in the structure's order.", "The formation energy is relative to graphite, H₂ molecules and N₂ molecules.", "Our list of phases has no other structure of this formula, so none was compared.", "In a crystal of molecules, the gap in r²SCAN+rVV10 was typically 35 to 45% narrower than by G₀W₀ in our tests."], "values": {"formation_energy_eV_per_atom": -0.032, "energy_above_hull_meV_per_atom": 174, "cohesive_energy_eV_per_atom": 5.01, "band_gap_eV": 2.57, "gap_is_direct": true, "least_direct_gap_eV": 2.57, "density_g_per_cm3": 1.39, "volume_Å3_per_atom": 9.34, "magnetic_order": "none", "covalent_groups_of_non_metals_per_formula_unit": {"C7H7N3": 1}, "dimensions_of_bonding": 0, "is_polar": true, "nearest_neighbours_Å": {"H–N": 1.01, "C–H": 1.08, "C–N": 1.16, "C–C": 1.38}, "neighbours": {"C1 and C2": "1 N at 1.37 to 1.39 Å and 2 C at 1.38 to 1.42 Å", "C3, C4 and C5": "1 H at 1.08 Å and 2 C at 1.38 to 1.40 Å (C–C–C 119 to 122°)", "C6": "1 N at 1.16 Å and 1 C at 1.41 Å (N–C–C 179°)", "C7": "3 C (2 at 1.40 and 1 at 1.41 Å)", "H1, H2 and H3": "1 N at 1.02 Å, facing 1 N at 2.03 to 2.24 Å (N–H···N 150 to 169°)", "H4": "1 N at 1.01 Å, facing 1 N at 2.50 Å (N–H···N 128°)", "H5, H6 and H7": "1 C at 1.08 Å", "N1 and N2": "2 H at 1.01 to 1.02 Å (110 to 116° apart) and 1 C at 1.37 to 1.39 Å", "N3": "1 C at 1.16 Å"}, "lowest_mixture_of_other_formulas": [{"formula": "NH3", "space_group": "P2_13", "share_of_atoms": 0.471, "formation_energy_eV_per_atom": -0.365, "structure_is_from": "the Materials Project"}, {"formula": "C", "share_of_atoms": 0.382}, {"formula": "C3H6N6", "space_group": "P2_1/c", "share_of_atoms": 0.147, "formation_energy_eV_per_atom": -0.23}], "energy_above_that_mixture_meV_per_atom": 174}, "structure": {"cell": {"a": 17.129, "b": 4.69, "c": 7.909}, "sites": [["C", "4a", 0.068, 0.1181, 0], ["C", "4a", 0.0846, 0.339, 0.1178], ["C", "4a", 0.1295, -0.0052, 0.9088], ["C", "4a", 0.161, 0.4303, 0.1365], ["C", "4a", 0.2056, 0.0858, 0.9287], ["C", "4a", 0.2016, 0.4128, 0.5594], ["C", "4a", 0.2218, 0.3073, 0.0422], ["H", "4a", 0.0153, 0.148, 0.403], ["H", "4a", 0.0272, 0.5199, 0.6563], ["H", "4a", 0.0392, 0.6254, 0.2846], ["H", "4a", 0.0485, 0.9228, 0.5589], ["H", "4a", 0.1169, 0.8208, 0.8229], ["H", "4a", 0.1734, 0.6033, 0.2231], ["H", "4a", 0.2524, -0.0111, 0.8569], ["N", "4a", 0.0075, 0.9649, 0.4707], ["N", "4a", 0.0245, 0.4491, 0.217], ["N", "4a", 0.1388, 0.5035, 0.5711]], "relaxed_in": "r²SCAN+rVV10", "before_relaxation": {"source": "a measured one from the Crystallography Open Database", "space_group": "Pca2_1", "cell": {"a": 17.425, "b": 4.522, "c": 8.617}, "sites": [["C", "4a", 0.0682, 0.1346, 0], ["C", "4a", 0.0842, 0.3421, 0.1187], ["C", "4a", 0.1286, 0.0272, 0.9092], ["C", "4a", 0.159, 0.4346, 0.1409], ["C", "4a", 0.2032, 0.1223, 0.9321], ["C", "4a", 0.2049, 0.4373, 0.568], ["C", "4a", 0.2187, 0.3268, 0.0481], ["H", "4a", 0.0095, 0.112, 0.403], ["H", "4a", 0.023, 0.541, 0.662], ["H", "4a", 0.0383, 0.591, 0.273], ["H", "4a", 0.0442, 0.915, 0.538], ["H", "4a", 0.1182, 0.8862, 0.8302], ["H", "4a", 0.17, 0.5737, 0.2204], ["H", "4a", 0.2435, 0.0481, 0.869], ["N", "4a", 0.0061, 0.9524, 0.469], ["N", "4a", 0.0241, 0.4365, 0.2158], ["N", "4a", 0.1437, 0.5278, 0.5804]]}}, "measured": ["Measured at 200 K: a = 17.425 Å, b = 4.522 Å and c = 8.617 Å (Geiger and Parsons, Acta Crystallographica E, 2013; COD 2237990). The relaxed volume is 6.4% smaller. In the measured cell, the relaxed fractional coordinates put every atom but H within 0.17 Å of its measured place, and every H within 0.32 Å. A measured place of H is often rough, above all where it was found with X-rays, which hardly see H and put it too near the atom that it is bonded to."], "notes_on_the_results": {"notes": ["Its volume ends 6% smaller and its cell's c ends 8% shorter than in the measured structure from which it began. The calculation leaves out thermal and zero-point expansion.", "The strongest bonds, judged by their lengths, form separate C₇H₇N₃ groups, and the shortest contact between those is H–N at 2.03 Å. Between atoms other than H it is N–N at 3.03 Å.", "No moments survive from a start with parallel spins.", "The band gap is direct, at Γ."]}, "run_times": {"relaxation_and_ground_state": ["The learned potential PET-MAD, first guess at the structure, which DFT may not use (68 atoms): 24 s on 4 vCPUs (Intel Xeon).", "r²SCAN+rVV10 single point (68 atoms, 12 k-points, spin-polarised): 14 s on 16 vCPUs (AMD EPYC).", "r²SCAN+rVV10 relaxation, 3 runs (68 atoms): from 16 s (18 k-points, 2 steps) to 33 s (12 k-points, 15 steps) on 16 vCPUs (AMD EPYC), summing to 80 s.", "r²SCAN+rVV10 single point with band energies, 2 runs (68 atoms, 18 k-points): 9 s (bands at 4 k-points) and 48 s (bands at 45 k-points) on 16 vCPUs.", "Together these used 42 vCPU-minutes."]}}